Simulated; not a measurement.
{"formula": "AuGeTe3", "space_group": "C2/m", "property": "Mössbauer parameters", "of": {"nucleus": "197Au"}, "method": {"name": "r²SCAN+rVV10", "program": "dft", "known_error": "Those of linear gold(I) were 11 to 38% too small, and those of square-planar gold(III) up to 1.9 mm/s off, most of all where the measured one is near zero."}, "notes": ["Spin–orbit coupling is left out, which can move the gradients at and beside Au and Te. In our tests it moved some heavy elements' by next to nothing, and Bi's in Bi₂Se₃ by over half."], "values": {"sites": {"Au": {"isomer_shift_mm_per_s": null, "quadrupole_splitting_mm_per_s": 2.17, "Vzz_1e21_V_per_m2": 19.7, "asymmetry": 0.49, "Vzz_axis": "at 86° to its shortest bond (to Te)"}}}, "structure": {"cell": {"a": 14.225, "b": 4.039, "c": 10.725, "beta": 95.62}, "sites": [["Au", "4i", 0.1348, 0, 0.3848], ["Ge", "4i", 0.4333, 0, 0.2191], ["Te", "4i", 0.1349, 0, 0.9195], ["Te", "4i", 0.3624, 0, 0.4433], ["Te", "4i", 0.3813, 0, 0.7826]], "relaxed_in": "r²SCAN+rVV10", "starting_structure": "a calculated one from the Alexandria database"}, "ground_state": {"method": "r²SCAN+rVV10", "program": "dft", "energy_above_hull_meV_per_atom": 67, "magnetic_order": "none"}, "notes_on_the_results": {"notes": ["The parameters are for atoms at rest. Velocities are for the γ ray of 77.3 keV. The splitting has the sign of eQVzz, for the ground level's tabulated quadrupole moment Q of +547 mb (Stone, IAEA, INDC(NDS)-0833, 2021).", "At Au the isomer shift comes out as +1.08 mm/s.", "By Löwdin's projections in the DFT code, Au's d orbitals hold 9.64 electrons, and dxy + dx²−y² − (dxz + dyz)/2 − dz² is −0.21, with z along the axis of Vzz. These counts move charge from anions to cations, so they compare only between sites with like neighbours, and to about 0.03 electron. A positive imbalance makes Vzz more positive, but uneven p orbitals, which aren't counted, often outweigh it.", "The isomer shift is against a source in Pt, from the density at the nucleus by a straight line that is fitted to the measured shifts of 12 sites. It misses those by nearly a fifth of their range, so the shift isn't given as a value."]}, "run_times": {"this_property": ["r²SCAN+rVV10 single point with electric field gradients (10 atoms, 1,440 k-points): 2.1 min on 16 vCPUs (Intel Xeon).", "r²SCAN+rVV10 single point with electric field gradients on a coarser k-mesh as a check (10 atoms, 648 k-points): 44 s on 16 vCPUs (Intel Xeon).", "r²SCAN+rVV10 single point (10 atoms, 324 k-points): 19 s on 16 vCPUs (AMD EPYC).", "Together these used 50 vCPU-minutes."]}}